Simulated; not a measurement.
{"formula": "Pu2Cl2F3", "space_group": "C2/m", "property": "relaxed structure and formation energy", "method": {"name": "r²SCAN", "program": "dft", "known_error": "On compounds of Pa to Cm in our tests, with or without rVV10, it missed over 50 measured formation enthalpies by 0.07 to 0.08 eV per atom and 147 volumes by 2.2% on average."}, "notes": ["A learned potential took the relaxation's first steps, and DFT finished it. No distortion of lower symmetry was looked for, except any that an order of spins or orbitals brings, so the crystal may be unstable against one.", "The values with spin–orbit coupling rest on a further run, with no atom moved and the spins started along c. All the others leave it out. With Pa to Cm we haven't tested the coupling's effect on the formation energy against measurement, and it can differ much between functionals and between programs.", "The hull is built from a list of measured and predicted phases of these elements, in the same method. Most of those were relaxed by a learned potential and then loosely by DFT, which in a few left the potential's cell as it was.", "In our tests the cohesive energies of Th to Cm missed by up to 1 eV per atom.", "The density takes Pu's mass number as 244.", "A label such as F1 counts that element's sites, in the structure's order.", "The formation energy is relative to distorted δ-Pu (not its usual form, antiferromagnetic in r²SCAN, unlike the real metal), Cl₂ molecules and F₂ molecules.", "Our list of phases has no other structure of this formula, so none was compared.", "A partly filled 5f shell has several states in r²SCAN, and a calculation can end in one that is up to 0.1 eV per atom above the lowest, with another gap and another ranking of the magnetic orders.", "The moments on plutonium are the spins alone, without the orbital moment, which opposes the spin and is usually as large or larger. The real moments on plutonium, and their order, may be quite different, or they may vanish. With five 5f electrons plutonium's real moment is about 1 μB at most, and with six it is zero, so a larger spin here doesn't mean a larger real moment.", "Plutonium has no stable isotope, so this crystal is radioactive.", "Its gap is called direct or indirect in the zone of the magnetic cell, which is 4 times as large as the crystal's primitive cell and folds its bands. r²SCAN puts the filled 5f levels of plutonium too high and the empty ones too low, so the real gap may be much wider than r²SCAN's, as it was by 1.5 to 2 eV in our tests of three dioxides.", "r²SCAN can choose the wrong magnetic order, or give one to a crystal that really has none."], "caution": "Some of these results are doubtful; see the notes after them.", "structure": {"cell": {"a": 10.324, "b": 3.914, "c": 7.009, "beta": 114.3}, "sites": [["Pu", "4i", 0.3501, 0, 0.7758], ["Cl", "4i", 0.3622, 0, 0.2074], ["F", "2a", 0, 0, 0], ["F", "4i", 0.1578, 0, 0.431]], "relaxed_in": "r²SCAN", "before_relaxation": {"source": "a calculated one from the Alexandria database", "space_group": "C2/m", "cell": {"a": 10.311, "b": 3.917, "c": 7.124, "beta": 114.19}, "sites": [["Pu", "4i", 0.3465, 0, 0.7735], ["Cl", "4i", 0.3625, 0, 0.2044], ["F", "2a", 0, 0, 0], ["F", "4i", 0.1561, 0, 0.4278]]}}, "values": {"formation_energy_eV_per_atom": -3.384, "energy_above_hull_meV_per_atom": 16, "cohesive_energy_eV_per_atom": 5.06, "band_gap_eV": 0.5, "gap_is_direct": true, "least_direct_gap_eV": 0.5, "density_g_per_cm3": 7.93, "volume_Å3_per_atom": 18.44, "magnetic_order": "antiferromagnetic", "kind_of_order_is_decided_in_this_method": true, "net_moment_μB_per_formula_unit": 0.0, "formation_energy_with_spin_orbit_eV_per_atom": -3.312, "band_gap_with_spin_orbit_eV": 0.46, "dimensions_of_bonding": 3, "is_polar": false, "nearest_neighbours_Å": {"Pu–F": 2.42, "Pu–Cl": 2.92}, "neighbours": {"Pu": "5 F (3 at 2.42 and 2 at 2.59 Å), 4 Cl (1 at 2.92 and 3 at 2.98 Å) and 1 Pu at 3.38 Å", "Cl": "4 Pu (1 at 2.92 and 3 at 2.98 Å)", "F1": "4 Pu at 2.59 Å", "F2": "3 Pu at 2.42 Å"}, "lowest_mixture_of_other_formulas": [{"formula": "Pu2ClF4", "space_group": "R-3m", "share_of_atoms": 0.75, "formation_energy_eV_per_atom": -3.711, "structure_is_from": "Alexandria"}, {"formula": "Pu2Cl5", "space_group": "C2/c", "share_of_atoms": 0.25, "formation_energy_eV_per_atom": -2.467, "structure_is_from": "OQMD"}], "energy_above_that_mixture_meV_per_atom": 16}, "notes_on_the_results": {"notes": ["Through its 4 Cl and 5 F, Pu shares faces with 3 Pu, edges with 4 Pu, and corners with 6 Pu.", "Spin–orbit coupling changes the gap by at most a third, and on average narrows the direct gaps by under a third of the least one, so the bands are taken not to be inverted by it. Its band edges weren't searched for again with spin–orbit coupling, so its gap with that may be too wide."]}, "run_times": {"relaxation_and_ground_state": ["The learned potential PET-OMat, first guess at the structure, which DFT may not use (7 atoms): 10 s on 4 vCPUs (AMD EPYC).", "r²SCAN single point, 8 runs (7 atoms, spin-polarised): from 56 s (72 k-points) to 2.2 min (300 k-points) on 4 vCPUs (Intel Xeon), summing to 12 min.", "r²SCAN single point, 17 runs (spin-polarised): from 14 s (14 atoms, 80 k-points, light settings) to 2.7 min (14 atoms, 192 k-points) on 16 vCPUs, summing to 14 min.", "r²SCAN relaxation, 3 runs (spin-polarised): from 71 s (7 atoms, 160 k-points, 8 steps) to 7.8 min (14 atoms, 192 k-points, 6 steps) on 16 vCPUs (Intel Xeon), summing to 14 min.", "r²SCAN single point with band energies, 3 runs (28 atoms, spin-polarised): from 74 s (24 k-points, bands at 14 k-points) to 6.4 min (96 k-points, bands at 102 k-points) on 16 vCPUs (Intel Xeon), summing to 10 min.", "r²SCAN+SOC single point with band energies (28 atoms, 24 k-points, bands at 14 k-points): 42 min on 16 vCPUs (Intel Xeon).", "Together these used 22 vCPU-hours."]}}